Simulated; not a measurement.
{"formula": "Na2HgMnI6", "space_group": "R3", "property": "magnetic ground state among collinear orders", "method": {"name": "r²SCAN+U+rVV10 (U = 1.7 eV on Mn)", "program": "dft", "known_error": "On oxides and halides with a U in our tests, it told rightly whether a magnet has a net moment or is an antiferromagnet in 158 of 184, missed measured ordered moments by 0.3 μB on average, and gave an order to 10 of 11 that really have none. Its competing phases and elements may have used any of our builds. Put on one zero, their energies agreed within 0.13 meV per atom in nine of ten, but about one magnetic run in fifty ended in another state."}, "notes": ["The moments are spins alone, and a site's is that within a sphere whose radius is about 0.4 of its atom's shortest bond.", "The values with spin–orbit coupling rest on a further run, with no atom moved and the spins started along c. All the others leave it out.", "In our tests on five chlorides and bromides, the gap in r²SCAN with a U was up to 1.5 eV too narrow.", "With spin–orbit coupling a gap in r²SCAN+U+rVV10 is usually too narrow, so it needn't be nearer the real one than the gap without.", "The nearest spins form triangles, whose three spins can't all be opposed. So a non-collinear order, which this search leaves out, may be lower."], "caution": "Some of these results are doubtful; see the notes after them.", "structure": {"cell": {"a": 7.498, "c": 22.037}, "sites": [["Na", "3a", 0, 0, 0], ["Na", "3a", 0, 0, 0.4952], ["Hg", "3a", 0, 0, 0.1662], ["Mn", "3a", 0, 0, 0.8282], ["I", "9b", 0.0073, 0.6849, 0.9076], ["I", "9b", 0.0104, 0.354, 0.4182]], "relaxed_in": "r²SCAN+U+rVV10 (U = 1.7 eV on Mn)", "starting_structure": "a calculated one from the Alexandria database"}, "values": {"magnetic_order": "antiferromagnetic", "kind_of_order_is_decided_in_this_method": true, "net_moment_μB_per_formula_unit": 0.0, "site_moments_μB": {"Mn": [4.64, -4.64]}, "with_spin_orbit": {"sizes_of_spin_moments_μB": {"Mn": 4.64}}, "without_it_on_the_same_k_points": {"sizes_of_spin_moments_μB": {"Mn": 4.64}}, "list_of_orders": [{"order": "the ground state's order (spins opposed in 2/3 of the Mn–Mn pairs at 7.50 Å and 2/3 at 8.53 Å)", "energy_meV_per_magnetic_atom": -0.6}, {"order": "spins opposed in 2/3 of the Mn–Mn pairs at 7.50 Å and 1/3 at 8.53 Å", "energy_meV_per_magnetic_atom": -0.5}, {"order": "spins opposed in none of the Mn–Mn pairs at 7.50 Å and all at 8.53 Å", "energy_meV_per_magnetic_atom": -0.2}, {"order": "parallel spins", "energy_meV_per_magnetic_atom": 0}]}, "ground_state": {"method": "r²SCAN+U+rVV10", "program": "dft", "energy_above_hull_meV_per_atom": 46}, "notes_on_the_results": {"notes": ["By their coarse meshes of k-points, the list's energies can be several meV off.", "Spins are opposed in 2/3 of the Mn–Mn pairs at 7.50 Å and in 2/3 at 8.53 Å. The spins form alternating (012) layers, 5.6 Å apart. With its spins parallel, the net moment is 5.00 μB per formula unit, which counts the spin outside the spheres too. The spins lie 7.5 Å or more apart and hardly couple, so they would be paramagnetic at all but the lowest temperatures.", "This is the lowest state found from four collinear starts. The list's distances and energies, per Mn, are from rougher runs with fewer k-points, on the structure relaxed from parallel spins. With the full k-points, and relaxed only where that promised a gain, this state lies 0.6 meV per Mn below parallel spins. Relaxing this order promised next to no gain, so its structure is the one to which the parallel start relaxed.", "The ground state's band edges weren't searched for again with spin–orbit coupling, so its gap with that may be too wide."]}}